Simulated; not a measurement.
{"formula": "ScVCo", "space_group": "Imma", "property": "magnetic ordering temperature, exchange couplings and magnons", "method": {"name": "r²SCAN linear response, with a classical Monte Carlo", "program": "The DFT code and UppASD 6.0.2"}, "notes": ["The spins are turned slightly, with all the electrons free to relax, and the energy is mapped on E = −Σ J e·e over pairs of unit vectors, so a positive J favours parallel spins.", "The model leaves out anisotropy, which can hold a collinear order against a small gain.", "The Curie–Weiss temperature is much rougher than an ordering temperature, and can have the wrong sign where couplings compete.", "A coupling's neighbours are the number of such pairs that an atom of its first site has, on average.", "The remaining notes are on the crystal's structure and ground state.", "r²SCAN puts the magnetic metals Cr, Fe and Co too low in energy beside many of their compounds, so one that has been made can seem unstable, most of all where that element is among its competing phases."], "caution": "Some of these results are doubtful; see the notes after them.", "structure": {"cell": {"a": 5.028, "b": 5.23, "c": 6.726}, "sites": [["Sc", "4e", 0, 0.25, 0.6323], ["V", "4c", 0.25, 0.25, 0.25], ["Co", "4a", 0, 0, 0]], "relaxed_in": "r²SCAN", "starting_structure": "a calculated one from the Alexandria database"}, "values": {"curie_temperature_K": null, "mean_field_temperature_K": null, "curie_weiss_temperature_K": -103, "model_keeps_the_order": false, "magnon_bandwidth_meV": null, "mean_spins_with_what_they_induce_μB": {"V": 0.78, "Co": 0.22}, "chief_couplings": [{"pair": "V–Co", "distance_Å": 2.47, "neighbours": 4, "spins": "opposed", "J_meV": -7.35}, {"pair": "V–V", "distance_Å": 2.51, "neighbours": 2, "spins": "parallel", "J_meV": -4.51}, {"pair": "V–V", "distance_Å": 4.26, "neighbours": 4, "spins": "parallel", "J_meV": -2.53}, {"pair": "V–V", "distance_Å": 4.95, "neighbours": 4, "spins": "parallel", "J_meV": 0.82}, {"pair": "V–V", "distance_Å": 4.95, "neighbours": 4, "spins": "parallel", "J_meV": 0.56}, {"pair": "V–V", "distance_Å": 7.54, "neighbours": 2, "spins": "parallel", "J_meV": 4.95}, {"pair": "V–V", "distance_Å": 10.06, "neighbours": 2, "spins": "parallel", "J_meV": -4.0}, {"pair": "Co–Co", "distance_Å": 2.62, "neighbours": 2, "spins": "parallel", "J_meV": -4.04}, {"pair": "Co–Co", "distance_Å": 4.2, "neighbours": 4, "spins": "parallel", "J_meV": -0.73}]}, "ground_state": {"method": "r²SCAN", "program": "dft", "energy_above_hull_meV_per_atom": 95, "magnetic_order": "ferrimagnetic", "kind_of_order_is_decided_in_this_method": false}, "notes_on_the_results": {"notes": ["In this calculation it is a metal. The moment on Sc (0.17 μB) counts as induced, and not as a spin. Induced moments are by Hirshfeld's partitioning.", "All of one atom's couplings add up to: V +23.4, Co +15.5 meV. In such a sum each counts as positive where it favours this order. The model fades them out between 12 and 24 Å, and each sum is of the faded ones, though the chief couplings are given whole. In the model, parallel spins lie 33 meV per spin above this order, with the structure held.", "Cooled in UppASD, the model ends in a spiral or canted state, 3.1 meV per spin below this order. That gain is 24.4% of the cooled state's energy. In that state the V–Co pairs at 2.47 Å that are opposed in this order have a mean cosine of −0.58, and the V–V pairs at 4.26 Å that are parallel in this order have a mean cosine of −0.32.", "In a classical Monte Carlo (UppASD) the cooled state orders at 68 K, against 137 K in mean field. Since that state isn't the collinear order that was calculated, neither of its temperatures is given as a value. Couplings from small turns may not hold so far from the calculated order, so they suggest only that turning some spins would lower it. Moments this small change their size as they turn, which the model leaves out, so the temperatures may be wrong by a factor of two or more. In a ferrimagnet the Curie–Weiss temperature describes only the susceptibility far above the transition, and says little about the transition itself.", "The response is on a k-mesh of 1,000 points, with a smearing of 0.1 eV.", "A metal's distant couplings converge slowly. In our test on 142 metals of up to 16 atoms, by the force theorem, a k-mesh 1.5 times as fine, with the couplings faded out by 36 Å, changed the mean-field temperature by a median 1%. It changed those stiffnesses and magnon speeds that we would give as values by a median 3%, and one in ten by over 14%, and it reversed the order's stability against small turns in 9 of the metals.", "The remaining notes are on the crystal's structure and ground state.", "The magnetic order is undecided, since the lowest states are too close to rank with confidence. DFT often gives a metal weak moments that the real one lacks, so this one's may not be real."]}, "run_times": {"this_property": ["r²SCAN single point (6 atoms, 192 k-points, spin-polarised, light settings): 12 s on 4 vCPUs (AMD EPYC).", "r²SCAN single point with exchange couplings (6 atoms, 10×10×10 k-mesh, spin-polarised): 19 min on 8 vCPUs (Intel Xeon).", "UppASD, classical Heisenberg Monte Carlo temperature scan with the model's ground state (4 spins and 5,216 couplings per cell, supercells of some thousands of spins): 18 min on 4 vCPUs (AMD EPYC).", "Together these used 3.8 vCPU-hours."]}}